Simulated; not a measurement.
{"formula": "BaFeF4", "space_group": "Cmc2_1", "property": "permittivity and refractive index", "units": {}, "notes": ["The starting structure is a measured one from the Crystallography Open Database, with 12 atoms in the primitive cell.", "The ground states with a U are in r²SCAN+U (U = 2.5 eV on Fe) and PBE+U (U = 3.5 eV on Fe).", "Each ground state has the lowest of a few collinear magnetic orders, which needn't be the real crystal's.", "A method without structure_from relaxed the crystal itself. Its time sums all of its runs on this crystal, with any search of magnetic orders. A method with structure_from starts from that ground state, whose runs its time leaves out, and so does one with relaxed_again_from, which then relaxes the crystal by its own method. Runs on elements and free atoms, which many crystals share, are mostly left out too. Machines differ, so like runs' times can differ severalfold. K-points are counted before symmetry."], "calculated": {"GGAs": [{"method": "BLYP", "program": "dft", "structure_from": "BLYP", "calculation": "the dielectric response", "magnetic_order_of_its_ground_state": "antiferromagnetic", "qualified_as": {"refractive index": "of the electrons alone, at long wavelengths", "birefringence": "of the electrons alone, at long wavelengths; in size"}, "caution": "Some of these results are doubtful; see the notes after them.", "values": {"static permittivity": 13.7, "electronic permittivity": 2.68, "refractive index": 1.64, "birefringence": 0.0838}, "details": {"static permittivity": "a mean over directions, with 10.2 along a, 18.6 along b and 12.4 along c of the calculated Cmc2_1 cell", "electronic permittivity": "a mean over directions, with 2.83 along a, 2.55 along b and 2.65 along c of the calculated Cmc2_1 cell", "refractive index": "a mean over directions, with 1.68 along a, 1.6 along b and 1.63 along c of the calculated Cmc2_1 cell"}, "vCPU_hours": 30, "longest_run": "BLYP DFPT Γ-point phonons, permittivity and Born charges with their ground state (24 atoms, 120 k-points, 480-point k-mesh for the field's response in a reduced basis, spin-polarised): 57 min on 32 vCPUs (Intel Xeon)", "notes_on_the_results": {"notes": ["In BLYP, whose gaps are usually too narrow, the least direct gap is only 0.51 eV, so the index and the figures that follow from it may be too large."]}}, {"method": "PBE", "program": "dft", "structure_from": "PBE", "calculation": "the dielectric response", "magnetic_order_of_its_ground_state": "antiferromagnetic", "qualified_as": {"refractive index": "of the electrons alone, at long wavelengths", "birefringence": "of the electrons alone, at long wavelengths; in size"}, "caution": "Some of these results are doubtful; see the notes after them.", "values": {"static permittivity": 13.6, "electronic permittivity": 2.75, "refractive index": 1.66, "birefringence": 0.0861}, "details": {"static permittivity": "a mean over directions, with 10.2 along a, 18.2 along b and 12.5 along c of the calculated Cmc2_1 cell", "electronic permittivity": "a mean over directions, with 2.91 along a, 2.62 along b and 2.73 along c of the calculated Cmc2_1 cell", "refractive index": "a mean over directions, with 1.7 along a, 1.62 along b and 1.65 along c of the calculated Cmc2_1 cell"}, "vCPU_hours": 26, "longest_run": "PBE DFPT Γ-point phonons, permittivity and Born charges with their ground state (24 atoms, 120 k-points, 480-point k-mesh for the field's response in a reduced basis, spin-polarised): 48 min on 32 vCPUs (Intel Xeon)", "notes_on_the_results": {"notes": ["In PBE, whose gaps are usually too narrow, the least direct gap is only 0.54 eV, so the index and the figures that follow from it may be too large."]}}, {"method": "PBEsol", "program": "dft", "structure_from": "PBEsol", "calculation": "the dielectric response", "magnetic_order_of_its_ground_state": "antiferromagnetic", "qualified_as": {"refractive index": "of the electrons alone, at long wavelengths", "birefringence": "of the electrons alone, at long wavelengths; in size"}, "caution": "Some of these results are doubtful; see the notes after them.", "values": {"static permittivity": 12.4, "electronic permittivity": 2.98, "refractive index": 1.73, "birefringence": 0.101}, "details": {"static permittivity": "a mean over directions, with 9.65 along a, 16 along b and 11.6 along c of the calculated Cmc2_1 cell", "electronic permittivity": "a mean over directions, with 3.16 along a, 2.81 along b and 2.96 along c of the calculated Cmc2_1 cell", "refractive index": "a mean over directions, with 1.78 along a, 1.68 along b and 1.72 along c of the calculated Cmc2_1 cell"}, "vCPU_hours": 17, "longest_run": "PBEsol DFPT Γ-point phonons, permittivity and Born charges with their ground state (24 atoms, 120 k-points, 144-point k-mesh for the field's response in a reduced basis, spin-polarised): 31 min on 32 vCPUs (AMD EPYC)", "notes_on_the_results": {"notes": ["In PBEsol, whose gaps are usually too narrow, the least direct gap is only 0.36 eV, so the index and the figures that follow from it may be too large."]}}, {"method": "revPBE", "program": "dft", "structure_from": "revPBE", "calculation": "the dielectric response", "magnetic_order_of_its_ground_state": "antiferromagnetic", "qualified_as": {"refractive index": "of the electrons alone, at long wavelengths", "birefringence": "of the electrons alone, at long wavelengths; in size"}, "caution": "Some of these results are doubtful; see the notes after them.", "values": {"static permittivity": 15.8, "electronic permittivity": 2.62, "refractive index": 1.62, "birefringence": 0.0784}, "details": {"static permittivity": "a mean over directions, with 11.5 along a, 21.9 along b and 13.9 along c of the calculated Cmc2_1 cell", "electronic permittivity": "a mean over directions, with 2.76 along a, 2.5 along b and 2.61 along c of the calculated Cmc2_1 cell", "refractive index": "a mean over directions, with 1.66 along a, 1.58 along b and 1.61 along c of the calculated Cmc2_1 cell"}, "vCPU_hours": 37, "longest_run": "revPBE DFPT Γ-point phonons, permittivity and Born charges with their ground state (24 atoms, 120 k-points, 480-point k-mesh for the field's response in a reduced basis, spin-polarised): 70 min on 32 vCPUs (Intel Xeon)", "notes_on_the_results": {"notes": ["In revPBE, whose gaps are usually too narrow, the least direct gap is only 0.64 eV, so the index and the figures that follow from it may be too large."]}}, {"method": "RPBE", "program": "dft", "structure_from": "RPBE", "calculation": "the dielectric response", "magnetic_order_of_its_ground_state": "antiferromagnetic", "qualified_as": {"refractive index": "of the electrons alone, at long wavelengths", "birefringence": "of the electrons alone, at long wavelengths; in size"}, "caution": "Some of these results are doubtful; see the notes after them.", "values": {"static permittivity": 16.3, "electronic permittivity": 2.59, "refractive index": 1.61, "birefringence": 0.0756}, "details": {"static permittivity": "a mean over directions, with 12 along a, 22.4 along b and 14.5 along c of the calculated Cmc2_1 cell", "electronic permittivity": "a mean over directions, with 2.72 along a, 2.47 along b and 2.57 along c of the calculated Cmc2_1 cell", "refractive index": "a mean over directions, with 1.65 along a, 1.57 along b and 1.6 along c of the calculated Cmc2_1 cell"}, "vCPU_hours": 42, "longest_run": "RPBE DFPT Γ-point phonons, permittivity and Born charges with their ground state (24 atoms, 100 k-points, 240-point k-mesh for the field's response in a reduced basis, spin-polarised): 79 min on 32 vCPUs (Intel Xeon)", "notes_on_the_results": {"notes": ["In RPBE, whose gaps are usually too narrow, the least direct gap is only 0.67 eV, so the index and the figures that follow from it may be too large."]}}], "GGAs with dispersion forces": [{"method": "PBE+D3", "program": "dft", "structure_from": "PBE+D3", "calculation": "the dielectric response", "magnetic_order_of_its_ground_state": "antiferromagnetic", "qualified_as": {"refractive index": "of the electrons alone, at long wavelengths", "birefringence": "of the electrons alone, at long wavelengths; in size"}, "caution": "Some of these results are doubtful; see the notes after them.", "values": {"static permittivity": 12.8, "electronic permittivity": 2.8, "refractive index": 1.67, "birefringence": 0.088}, "details": {"static permittivity": "a mean over directions, with 9.83 along a, 16.3 along b and 12.1 along c of the calculated Cmc2_1 cell", "electronic permittivity": "a mean over directions, with 2.96 along a, 2.66 along b and 2.78 along c of the calculated Cmc2_1 cell", "refractive index": "a mean over directions, with 1.72 along a, 1.63 along b and 1.67 along c of the calculated Cmc2_1 cell"}, "vCPU_hours": 17, "longest_run": "PBE+D3 DFPT Γ-point phonons, permittivity and Born charges with their ground state (24 atoms, 120 k-points, 144-point k-mesh for the field's response in a reduced basis, spin-polarised): 32 min on 32 vCPUs (AMD EPYC)", "notes_on_the_results": {"notes": ["In PBE+D3, whose gaps are usually too narrow, the least direct gap is only 0.54 eV, so the index and the figures that follow from it may be too large."]}}, {"method": "revPBE+D3", "program": "dft", "structure_from": "revPBE+D3", "calculation": "the dielectric response", "magnetic_order_of_its_ground_state": "antiferromagnetic", "qualified_as": {"refractive index": "of the electrons alone, at long wavelengths", "birefringence": "of the electrons alone, at long wavelengths; in size"}, "caution": "Some of these results are doubtful; see the notes after them.", "values": {"static permittivity": 13.7, "electronic permittivity": 2.71, "refractive index": 1.64, "birefringence": 0.082}, "details": {"static permittivity": "a mean over directions, with 10.3 along a, 17.7 along b and 12.9 along c of the calculated Cmc2_1 cell", "electronic permittivity": "a mean over directions, with 2.85 along a, 2.58 along b and 2.69 along c of the calculated Cmc2_1 cell", "refractive index": "a mean over directions, with 1.69 along a, 1.61 along b and 1.64 along c of the calculated Cmc2_1 cell"}, "vCPU_hours": 23, "longest_run": "revPBE+D3 DFPT Γ-point phonons, permittivity and Born charges with their ground state (24 atoms, 120 k-points, 480-point k-mesh for the field's response in a reduced basis, spin-polarised): 43 min on 32 vCPUs (AMD EPYC)", "notes_on_the_results": {"notes": ["In revPBE+D3, whose gaps are usually too narrow, the least direct gap is only 0.63 eV, so the index and the figures that follow from it may be too large."]}}], "meta-GGAs": [{"method": "r²SCAN+D3, with HSE06's ε∞", "program": "dft", "structure_from": "r²SCAN+D3", "calculation": "the dielectric response", "magnetic_order_of_its_ground_state": "antiferromagnetic", "values": {"static permittivity": 10.2}, "details": {"static permittivity": "a mean over directions, with 8.09 along a, 12.5 along b and 10.1 along c of the calculated Cmc2_1 cell"}, "vCPU_hours": 86, "longest_run": "r²SCAN+D3 finite-difference Γ-point phonons with their ground state (24 atoms, 72 k-points, spin-polarised): 71 min on 16 vCPUs (AMD EPYC)", "time_is_shared_with": ["HSE06"]}, {"method": "r²SCAN+D4, with HSE06's ε∞", "program": "dft", "structure_from": "r²SCAN+D4", "calculation": "the dielectric response", "magnetic_order_of_its_ground_state": "antiferromagnetic", "values": {"static permittivity": 10.3}, "details": {"static permittivity": "a mean over directions, with 8.13 along a, 12.7 along b and 10.2 along c of the calculated Cmc2_1 cell"}, "vCPU_hours": 87, "longest_run": "r²SCAN+D4 finite-difference Γ-point phonons with their ground state (24 atoms, 72 k-points, spin-polarised): 53 min on 16 vCPUs (AMD EPYC)", "time_is_shared_with": ["HSE06"]}, {"method": "r²SCAN+rVV10, with HSE06's ε∞", "program": "dft", "structure_from": "r²SCAN+rVV10", "calculation": "the dielectric response", "magnetic_order_of_its_ground_state": "antiferromagnetic", "values": {"static permittivity": 9.92}, "details": {"static permittivity": "a mean over directions, with 8.02 along a, 11.8 along b and 9.94 along c of the calculated Cmc2_1 cell"}, "vCPU_hours": 92, "longest_run": "r²SCAN+rVV10 finite-difference Γ-point phonons with their ground state (24 atoms, 72 k-points, spin-polarised): 73 min on 16 vCPUs (AMD EPYC)", "time_is_shared_with": ["HSE06"]}, {"method": "r²SCAN, with HSE06's ε∞", "program": "dft", "structure_from": "r²SCAN", "calculation": "the dielectric response", "magnetic_order_of_its_ground_state": "antiferromagnetic", "values": {"static permittivity": 10.5}, "details": {"static permittivity": "a mean over directions, with 8.19 along a, 13.1 along b and 10.3 along c of the calculated Cmc2_1 cell"}, "vCPU_hours": 82, "longest_run": "r²SCAN finite-difference Γ-point phonons with their ground state (24 atoms, 60 k-points, spin-polarised): 44 min on 16 vCPUs (AMD EPYC)", "time_is_shared_with": ["HSE06"]}], "functionals with a Hubbard U": [{"method": "PBE+U", "program": "dft", "structure_from": "PBE+U", "calculation": "the dielectric response", "magnetic_order_of_its_ground_state": "antiferromagnetic", "qualified_as": {"refractive index": "of the electrons alone, at long wavelengths", "birefringence": "of the electrons alone, at long wavelengths; in size"}, "values": {"static permittivity": 12.7, "electronic permittivity": 2.49, "refractive index": 1.58, "birefringence": 0.0423}, "details": {"static permittivity": "a mean over directions, with 9.42 along a, 17.2 along b and 11.5 along c of the calculated Cmc2_1 cell", "electronic permittivity": "a mean over directions, with 2.56 along a, 2.43 along b and 2.5 along c of the calculated Cmc2_1 cell", "refractive index": "a mean over directions, with 1.6 along a, 1.56 along b and 1.58 along c of the calculated Cmc2_1 cell"}, "vCPU_hours": 13, "longest_run": "PBE+U DFPT Γ-point phonons, permittivity and Born charges with their ground state (24 atoms, 24 k-points, spin-polarised): 49 min on 16 vCPUs (AMD EPYC)"}, {"method": "r²SCAN+U, with HSE06's ε∞", "program": "dft", "structure_from": "r²SCAN+U", "calculation": "the dielectric response", "magnetic_order_of_its_ground_state": "antiferromagnetic", "values": {"static permittivity": 10.4}, "details": {"static permittivity": "a mean over directions, with 7.88 along a, 13.3 along b and 9.91 along c of the calculated Cmc2_1 cell"}, "vCPU_hours": 42, "longest_run": "r²SCAN+U finite-difference Γ-point phonons with their ground state (24 atoms, 24 k-points, spin-polarised): 56 min on 16 vCPUs (AMD EPYC)", "time_is_shared_with": ["HSE06"]}], "hybrid functionals": [{"method": "HSE06", "program": "dft", "structure_from": "r²SCAN+U", "calculation": "the dielectric response", "magnetic_order_of_its_ground_state": "antiferromagnetic", "qualified_as": {"electronic permittivity": "on the structure from r²SCAN+U", "refractive index": "on the structure from r²SCAN+U, of the electrons alone, at long wavelengths", "birefringence": "on the structure from r²SCAN+U, of the electrons alone, at long wavelengths; in size"}, "values": {"electronic permittivity": 2.36, "refractive index": 1.54, "birefringence": 0.0362}, "details": {"electronic permittivity": "a mean over directions, with 2.41 along a, 2.3 along b and 2.37 along c of the calculated Cmc2_1 cell", "refractive index": "a mean over directions, with 1.55 along a, 1.52 along b and 1.54 along c of the calculated Cmc2_1 cell"}, "vCPU_hours": 10.0, "longest_run": "HSE06 DFPT permittivity and Born charges with their ground state (24 atoms, 8 k-points, spin-polarised): 17 min on 32 vCPUs (Intel Xeon)", "time_is_shared_with": ["r²SCAN+U, with HSE06's ε∞"]}, {"method": "HSE06", "program": "dft", "structure_from": "r²SCAN", "calculation": "the dielectric response", "magnetic_order_of_its_ground_state": "antiferromagnetic", "qualified_as": {"electronic permittivity": "on the structure from r²SCAN", "refractive index": "on the structure from r²SCAN, of the electrons alone, at long wavelengths", "birefringence": "on the structure from r²SCAN, of the electrons alone, at long wavelengths; in size"}, "values": {"electronic permittivity": 2.37, "refractive index": 1.54, "birefringence": 0.0368}, "details": {"electronic permittivity": "a mean over directions, with 2.42 along a, 2.31 along b and 2.38 along c of the calculated Cmc2_1 cell", "refractive index": "a mean over directions, with 1.56 along a, 1.52 along b and 1.54 along c of the calculated Cmc2_1 cell"}, "vCPU_hours": 18, "longest_run": "HSE06 DFPT permittivity and Born charges with their ground state (24 atoms, 24 k-points, spin-polarised): 34 min on 32 vCPUs (AMD EPYC)", "time_is_shared_with": ["r²SCAN, with HSE06's ε∞"]}, {"method": "HSE06", "program": "dft", "structure_from": "r²SCAN+rVV10", "calculation": "the dielectric response", "magnetic_order_of_its_ground_state": "antiferromagnetic", "qualified_as": {"electronic permittivity": "on the structure from r²SCAN+rVV10", "refractive index": "on the structure from r²SCAN+rVV10, of the electrons alone, at long wavelengths", "birefringence": "on the structure from r²SCAN+rVV10, of the electrons alone, at long wavelengths; in size"}, "values": {"electronic permittivity": 2.4, "refractive index": 1.55, "birefringence": 0.0366}, "details": {"electronic permittivity": "a mean over directions, with 2.45 along a, 2.34 along b and 2.41 along c of the calculated Cmc2_1 cell", "refractive index": "a mean over directions, with 1.57 along a, 1.53 along b and 1.55 along c of the calculated Cmc2_1 cell"}, "vCPU_hours": 21, "longest_run": "HSE06 DFPT permittivity and Born charges with their ground state (24 atoms, 24 k-points, spin-polarised): 38 min on 32 vCPUs (AMD EPYC)", "time_is_shared_with": ["r²SCAN+rVV10, with HSE06's ε∞"]}, {"method": "HSE06", "program": "dft", "structure_from": "r²SCAN+D3", "calculation": "the dielectric response", "magnetic_order_of_its_ground_state": "antiferromagnetic", "qualified_as": {"electronic permittivity": "on the structure from r²SCAN+D3", "refractive index": "on the structure from r²SCAN+D3, of the electrons alone, at long wavelengths", "birefringence": "on the structure from r²SCAN+D3, of the electrons alone, at long wavelengths; in size"}, "values": {"electronic permittivity": 2.39, "refractive index": 1.54, "birefringence": 0.0368}, "details": {"electronic permittivity": "a mean over directions, with 2.44 along a, 2.32 along b and 2.39 along c of the calculated Cmc2_1 cell", "refractive index": "a mean over directions, with 1.56 along a, 1.52 along b and 1.55 along c of the calculated Cmc2_1 cell"}, "vCPU_hours": 14, "longest_run": "HSE06 DFPT permittivity and Born charges with their ground state (24 atoms, 24 k-points, spin-polarised): 25 min on 32 vCPUs (AMD EPYC)", "time_is_shared_with": ["r²SCAN+D3, with HSE06's ε∞"]}, {"method": "HSE06", "program": "dft", "structure_from": "r²SCAN+D4", "calculation": "the dielectric response", "magnetic_order_of_its_ground_state": "antiferromagnetic", "qualified_as": {"electronic permittivity": "on the structure from r²SCAN+D4", "refractive index": "on the structure from r²SCAN+D4, of the electrons alone, at long wavelengths", "birefringence": "on the structure from r²SCAN+D4, of the electrons alone, at long wavelengths; in size"}, "values": {"electronic permittivity": 2.38, "refractive index": 1.54, "birefringence": 0.0368}, "details": {"electronic permittivity": "a mean over directions, with 2.43 along a, 2.32 along b and 2.39 along c of the calculated Cmc2_1 cell", "refractive index": "a mean over directions, with 1.56 along a, 1.52 along b and 1.55 along c of the calculated Cmc2_1 cell"}, "vCPU_hours": 15, "longest_run": "HSE06 DFPT permittivity and Born charges with their ground state (24 atoms, 24 k-points, spin-polarised): 26 min on 32 vCPUs (AMD EPYC)", "time_is_shared_with": ["r²SCAN+D4, with HSE06's ε∞"]}]}, "without_a_value": [{"methods": ["the dielectric response, on HSE06", "the dielectric response, on HSE06+D3", "the dielectric response, on HSEsol", "the dielectric response, on PBE0", "the dielectric response, on B3LYP"], "why": "It ran, and gave no value of this that we count. Its report says: This tool's values are printed only as calculated, and are too unsure to count as results. It has a soft vibration that may be polar, which may need a finer k-mesh than is used for a cell of this size."}, {"methods": ["the dielectric response, on r²SCANh"], "why": "It ran, and gave no value of this that we count. Its report says: A magnet's response isn't set up here in r²SCANh."}, {"methods": ["the dielectric response, on r²SCAN0"], "why": "It ran, and gave no value of this that we count. Its report says: A magnet's response isn't set up here in r²SCAN0."}, {"methods": ["the dielectric response, on LDA"], "why": "Our set-up doesn't run it: A permittivity needs an insulator, and this crystal has no gap, or almost none. That goes by its ground state in LDA, and not by the real crystal."}]}